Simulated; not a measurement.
{"title": "β-hydride elimination, on α-cristobalite SiO₂(101) with 4.9 single silanols per nm²: first Hf(OMe)₄ monomer binds at O–H and loses OMe as MeOH; and in this step the grafted group's OMe gives a hydrogen to the central atom and leaves", "sort": "β-hydride elimination", "process": "Steps of this sort occur in a precursor's thermal decomposition, as in chemical vapour deposition. These molecules and this surface are one of many combinations that were calculated for comparison, and need not be a working process.", "equation": "O–Hf(OMe)₃* → O–HfH(OMe)₂* + H₂C=O", "notation": "A star marks what is bound to the surface. The atoms before a grafted atom count the surface's hydrogens that its ligands have taken, and it may be bonded to more. OMe is methoxo.", "surface": "α-cristobalite SiO₂(101) with 4.9 single silanols per nm², carrying the product of O–H* + Hf(OMe)₄ → O–Hf(OMe)₃* + MeOH. Its Hf atom is bonded to one O and one OH of the face's own", "molecules": ["Hf(OMe)₄, tetramethoxohafnium"], "series": [{"series": "on α-cristobalite SiO₂(101) with 4.9 single silanols per nm²: first M(OMe)₄ binds at O–H and loses OMe as MeOH; and in this step the grafted group's OMe gives a hydrogen to the central atom and leaves", "what_changes": "the central atom M", "here": "Hf"}, {"series": "on α-cristobalite SiO₂(101) with 4.9 single silanols per nm²: first HfL₄ binds at O–H and loses L as HL; and in this step the grafted group's L gives a hydrogen to the central atom and leaves", "what_changes": "the ligand L", "here": "OMe"}], "method": {"slab": "The slab was cut from the bulk crystal, with two sheets of tetrahedra. Its lowest layers are held at the bulk's places, and their cut bonds are capped with H. Its top was annealed with the learned potential PET-MAD-S 1.6, and r²SCAN+rVV10 then chose among several forms. The cell has r²SCAN+rVV10's own lattice constants. For this record DFT relaxed all but the 40 held atoms of the slab's 127 (HfSi₃₂C₃H₂₄O₆₇), in a periodic cell of 12.86 by 12.86 Å at 99° (1.63 nm²) that is 25 Å high.", "dft": "Plane-wave PAW DFT in our DFT code, with a cutoff of 540 eV (around which the plane waves fade out), the Γ point alone, Gaussian smearing of 0.01 eV and a dipole correction. Each gas is one molecule in a box, at the same cutoff. Structures were converged on r²SCAN+rVV10's own forces, to 0.03 eV/Å unless a doubt says otherwise, by our optimiser, in which a learned potential only chooses the next point. Each energy is then a single point with a search for lower electronic states, magnetic ones included. The values in HSE06-D3(BJ), rev-vdW-DF2, RPBE and ωB97M-V are such single points on r²SCAN+rVV10's structures, and not those methods' own minima or saddles. RPBE has no dispersion term, so can put a state that dispersion binds, as it does a large adsorbed molecule, far too high.", "search": "Paths were searched with the potential PET-MAD (PET-MAD-S 1.6, learned from r²SCAN without spin), with D3(BJ) added. From 3 choices of reacting atoms it relaxed 220 poses with the bonds half made, tried to climb from 32 of them to saddles, and drove the bonds from 20 other starts, and found 20 paths, repeats included. A second learned potential made 140 further searches for saddles. The path that is given began as the second potential's proposal. 4 of the lowest paths were then tried in DFT. The record gives one that runs downhill from the gas if there is one, and otherwise the lowest, preferring those without side reactions. Each saddle has a negative curvature in DFT, and was followed down on both sides. A lower path, or another reaction altogether, may exist.", "zero_point_terms": "They are harmonic, from the vibrations of 11 atoms at and around the reacting bonds, with all the others held. Each is for r²SCAN+rVV10's own states, and needn't suit a method whose value is between others.", "warnings": "The optimiser's points go through the program's interface for dynamics, which can warn of a trajectory's energy whenever the search jumps to an unrelated structure. A real change of electronic state at a given structure shows against its single point, and is then listed as a doubt."}, "known_errors": ["This sort of step hasn't been checked against measurements. Where 17 of our saddles' energies from the gas were set against experiments, mostly for small molecules on silicon and metals, r²SCAN+rVV10 was off by 0.38 eV on average (70% of their mean size), and too low in 16. On the same structures the error was 0.30 eV (55%) in rev-vdW-DF2, 0.28 eV (51%) in RPBE.", "In 97 random steps of this kind, searched with one potential, a second search with twice the tries found a path more than 0.1 eV lower, or one with no barrier, in 16, where barriers averaged 0.9 eV. Three slower ones hadn't ended, and neither search can find a mechanism that wasn't among its routes.", "On our structures, mostly of non-metals, VASP's single points repeated 133 of r²SCAN+rVV10's barriers to 0.008 eV on average (1% of their mean size), and 159 reaction energies to 0.012 eV (1%). A finer k-mesh moved such values by under 0.01 eV on average (under 1%), and by 0.17 eV at most.", "Energies are electronic ones, extrapolated to no smearing, with no zero-point, thermal or entropy terms and no spin–orbit coupling. They hold for this slab and coverage, and the slab's size wasn't varied for this case."], "doubts": ["Some of these results are doubtful; see the notes after them."], "reacting_bonds": {"site_and_mechanism": "from a CH₃ bonded to one O", "bonds_to_form": ["Hf112–H122"], "bonds_to_break": ["C118–H122"], "bonds_free_to_break_or_stay": ["Hf112–O119"]}, "outcome": "One saddle was found on the path. The path's largest rise is from the surface before the step to the products apart.", "values": [{"quantity": "barrier", "definition": "The energy of the saddle less that of the surface before the step.", "eV": {"r²SCAN+rVV10": 2.47, "HSE06-D3(BJ)": 2.58, "rev-vdW-DF2": 2.4, "RPBE": 2.55, "ωB97M-V": 2.39}, "agreement": "The slab's 4 methods with dispersion span 0.19 eV, or 8% of r²SCAN+rVV10's value.", "zero_point_term_to_add_eV": {"r²SCAN+rVV10": -0.17}}, {"quantity": "reverse barrier", "definition": "The energy of the saddle less that of the path's end.", "eV": {"r²SCAN+rVV10": 0.12, "HSE06-D3(BJ)": 0.15, "rev-vdW-DF2": 0.13, "RPBE": 0.17, "ωB97M-V": 0.16}, "agreement": "The slab's 4 methods with dispersion span 0.04 eV, or 33% of r²SCAN+rVV10's value.", "zero_point_term_to_add_eV": {"r²SCAN+rVV10": -0.02}}, {"quantity": "largest rise", "definition": "Each method's own largest rise from one state to a later one, between the reactants and the products, among the states that it calculated. In r²SCAN+rVV10 it's from the surface before the step to the products apart.", "eV": {"r²SCAN+rVV10": 3.12, "HSE06-D3(BJ)": 3.07, "rev-vdW-DF2": 2.91, "RPBE": 2.62, "ωB97M-V": 2.98}, "agreement": "The slab's 4 methods with dispersion span 0.21 eV, or 7% of r²SCAN+rVV10's value.", "zero_point_term_to_add_eV": {"r²SCAN+rVV10": -0.24}}, {"quantity": "reaction energy", "definition": "The energy of the products apart less that of the surface before the step. It's negative where the step releases energy. The surface after was relaxed from this path's end, and may not be in its lowest form.", "eV": {"r²SCAN+rVV10": 3.12, "HSE06-D3(BJ)": 3.07, "rev-vdW-DF2": 2.91, "RPBE": 2.62, "ωB97M-V": 2.98}, "agreement": "The slab's 4 methods with dispersion agree on the sign, and span 0.21 eV, or 7% of r²SCAN+rVV10's value. RPBE, without dispersion, has the same sign as r²SCAN+rVV10.", "zero_point_term_to_add_eV": {"r²SCAN+rVV10": -0.24}}, {"quantity": "reaction energy before anything leaves", "definition": "The energy of the path's end less that of the surface before the step.", "eV": {"r²SCAN+rVV10": 2.35, "HSE06-D3(BJ)": 2.43, "rev-vdW-DF2": 2.27, "RPBE": 2.39, "ωB97M-V": 2.24}, "agreement": "The slab's 4 methods with dispersion agree on the sign, and span 0.19 eV, or 8% of r²SCAN+rVV10's value. RPBE, without dispersion, has the same sign as r²SCAN+rVV10.", "zero_point_term_to_add_eV": {"r²SCAN+rVV10": -0.16}}, {"quantity": "desorption energy of what leaves", "definition": "The energy of the products apart less that of the path's end. It includes the surface's relaxation afterwards, and no barrier to it was searched for.", "eV": {"r²SCAN+rVV10": 0.76, "HSE06-D3(BJ)": 0.63, "rev-vdW-DF2": 0.64, "RPBE": 0.23, "ωB97M-V": 0.74}, "agreement": "The slab's 4 methods with dispersion agree on the sign, and span 0.13 eV, or 17% of r²SCAN+rVV10's value. RPBE, without dispersion, has the same sign as r²SCAN+rVV10.", "zero_point_term_to_add_eV": {"r²SCAN+rVV10": -0.08}}], "rate_constants": {"about": "log₁₀ of rates in s⁻¹ over one saddle at one site, by harmonic transition-state theory. Each takes its method's energies, and r²SCAN+rVV10's quantum vibrations of the atoms that the zero-point terms cover, with those under 50 cm⁻¹ raised to that. The spread is that of the methods with dispersion. It isn't the whole error, since tunnelling, other paths, anharmonic motion and the other atoms' entropy are left out. None is given where a barrier is too low for the theory, or from a molecule that the method binds by under 3kT. They haven't been checked against measurements, and aren't rates of growth or etching.", "tables": [{"of": "From the surface before the step over the saddle. The products lie above this saddle, so the whole step can be far slower.", "rates": [{"celsius": 100, "log10_per_second": {"r²SCAN+rVV10": -18.7, "HSE06-D3(BJ)": -20.2, "rev-vdW-DF2": -17.7, "RPBE": -19.8, "ωB97M-V": -17.6}, "spread_in_decades": 2.6}, {"celsius": 200, "log10_per_second": {"r²SCAN+rVV10": -12.0, "HSE06-D3(BJ)": -13.2, "rev-vdW-DF2": -11.3, "RPBE": -12.9, "ωB97M-V": -11.2}, "spread_in_decades": 2.0}, {"celsius": 300, "log10_per_second": {"r²SCAN+rVV10": -7.7, "HSE06-D3(BJ)": -8.7, "rev-vdW-DF2": -7.1, "RPBE": -8.4, "ωB97M-V": -7.0}, "spread_in_decades": 1.7}, {"celsius": 400, "log10_per_second": {"r²SCAN+rVV10": -4.6, "HSE06-D3(BJ)": -5.5, "rev-vdW-DF2": -4.1, "RPBE": -5.2, "ωB97M-V": -4.0}, "spread_in_decades": 1.5}]}, {"of": "Backwards from the path's end over the saddle. The molecule can desorb instead, so this doesn't rank gases by how readily they react.", "rates": [{"celsius": 100, "log10_per_second": {"r²SCAN+rVV10": 11.1, "HSE06-D3(BJ)": 10.6, "rev-vdW-DF2": 10.9, "RPBE": 10.4, "ωB97M-V": 10.6}, "spread_in_decades": 0.5}, {"celsius": 200, "log10_per_second": {"r²SCAN+rVV10": 11.4, "HSE06-D3(BJ)": 11.0, "rev-vdW-DF2": 11.3, "RPBE": 10.9, "ωB97M-V": 11.0}, "spread_in_decades": 0.4}, {"celsius": 300, "log10_per_second": {"r²SCAN+rVV10": 11.6, "HSE06-D3(BJ)": 11.3, "rev-vdW-DF2": 11.5, "RPBE": 11.2, "ωB97M-V": 11.3}, "spread_in_decades": 0.3}, {"celsius": 400, "log10_per_second": {"r²SCAN+rVV10": 11.8, "HSE06-D3(BJ)": 11.5, "rev-vdW-DF2": 11.7, "RPBE": null, "ωB97M-V": 11.5}, "spread_in_decades": 0.3}]}]}, "notes": ["A separate search over sites and conformers found no product of this equation alone that lies more than 0.05 eV below this path's."], "states": {"about": "All of these are r²SCAN+rVV10's, unless a key names another method. An atom's number is its place in the cell, and a bonded neighbour is any atom within about 1.3 times the sum of the covalent radii, which at a saddle can be a mere contact. Energies count from the surface before the step, with any arriving gas far away. An imaginary wavenumber is from DFT's curvature along a direction that the optimiser's model gave, so its size is a lower limit. Stiff vibrations are the harmonic ones above 1300 cm⁻¹, of the atoms around the reacting bonds alone. A slab's gap and edges are those of the whole thin slab at its k-points, surface states and underside included, so they aren't the material's own. Where a molecule has no bound empty level, its LUMO is a state of its box. The dipole is the whole cell's, and is positive where its positive end is on top.", "in_order": [{"state": "the surface before the step", "is": "a minimum", "energy_eV": 0.0, "lengths_Å": {"Hf112–H122": 3.7, "C118–H122": 1.09, "Hf112–O119": 1.9}, "stiff_vibrations_per_cm": [1482, 1494, 1496, 2988, 3052, 3065, 3721], "bonded_neighbours_Å": {"Hf112": "O119 1.90, O98 1.95, O114 1.98, O124 2.02, O105 2.35", "C118": "H121 1.09, H120 1.09, H122 1.09, O119 1.40", "O119": "C118 1.40, Hf112 1.90", "H122": "C118 1.09"}, "bader_charges_e": {"Hf112": 2.68, "C118": 0.61, "O119": -1.24, "H122": 0.0}, "gap_eV": {"r²SCAN+rVV10": 5.55, "HSE06-D3(BJ)": 6.51}, "band_edges_from_the_vacuum_eV": {"r²SCAN+rVV10": {"highest_filled": -6.65, "lowest_empty": -1.1}, "HSE06-D3(BJ)": {"highest_filled": -7.47, "lowest_empty": -0.96}}, "dipole_e_Å": 0.39}, {"state": "the path's start", "is": "a minimum", "energy_eV": 0.0, "lengths_Å": {"Hf112–H122": 3.76, "C118–H122": 1.09, "Hf112–O119": 1.9}}, {"state": "the saddle", "is": "a saddle", "energy_eV": 2.47, "lengths_Å": {"Hf112–H122": 1.88, "C118–H122": 2.5, "Hf112–O119": 2.38}, "angles_deg": {"C118–H122–Hf112": 84, "O119–Hf112–H122": 78}, "imaginary_wavenumber_per_cm": 206, "stiff_vibrations_per_cm": [1511, 1583, 1721, 2947, 3049, 3737], "bonded_neighbours_Å": {"Hf112": "H122 1.88, O98 1.95, O114 1.98, O124 2.01, O105 2.34, O119 2.38", "C118": "H120 1.10, H121 1.10, O119 1.22", "O119": "C118 1.22, Hf112 2.38", "H122": "Hf112 1.88"}, "bader_charges_e": {"Hf112": 2.61, "C118": 1.04, "O119": -1.2, "H122": -0.56}, "gap_eV": {"r²SCAN+rVV10": 3.25, "HSE06-D3(BJ)": 4.36}, "dipole_e_Å": 0.61}, {"state": "the path's end", "is": "a minimum", "energy_eV": 2.35, "lengths_Å": {"Hf112–H122": 1.86, "C118–H122": 2.87, "Hf112–O119": 2.36}, "stiff_vibrations_per_cm": [1510, 1650, 1757, 2946, 3050, 3740], "bonded_neighbours_Å": {"Hf112": "H122 1.86, O98 1.95, O114 1.97, O124 2.03, O105 2.35, O119 2.36", "C118": "H120 1.10, H121 1.10, O119 1.21", "O119": "C118 1.21, Hf112 2.36", "H122": "Hf112 1.86"}, "bader_charges_e": {"Hf112": 2.61, "C118": 1.04, "O119": -1.18, "H122": -0.58}, "gap_eV": {"r²SCAN+rVV10": 2.94, "HSE06-D3(BJ)": 4.09}, "dipole_e_Å": 0.78}, {"state": "the surface after the step", "is": "a minimum", "lengths_Å": {"Hf112–H122": 1.84}, "stiff_vibrations_per_cm": [1720, 3724], "bonded_neighbours_Å": {"Hf112": "H122 1.84, O98 1.94, O114 1.95, O124 2.01, O105 2.33", "H122": "Hf112 1.84"}, "bader_charges_e": {"Hf112": 2.56, "H122": -0.56}, "gap_eV": {"r²SCAN+rVV10": 5.54, "HSE06-D3(BJ)": 6.36}, "band_edges_from_the_vacuum_eV": {"r²SCAN+rVV10": {"highest_filled": -7.04, "lowest_empty": -1.5}, "HSE06-D3(BJ)": {"highest_filled": -7.64, "lowest_empty": -1.28}}, "dipole_e_Å": -0.04}, {"state": "the leaving gas", "is": "a molecule of CH₂O", "stiff_vibrations_per_cm": [1532, 1812, 2859, 2907], "bonded_neighbours_Å": {"C118": "H121 1.11, H120 1.11, O119 1.20", "O119": "C118 1.20"}, "bader_charges_e": {"C118": 1.1, "O119": -1.14}, "homo_lumo_gap_eV": {"r²SCAN+rVV10": 4.22, "HSE06-D3(BJ)": 5.66}}]}, "structures": {"about": "Positions in Å of the reacting groups and the atoms that hold them, with the vacuum along +z. The slab is periodic in its plane, so two bonded atoms may be printed a cell apart. The minima and saddles are r²SCAN+rVV10's.", "the path's start": "O98 1.49 11.22 13.80; O105 4.75 11.61 14.18; Hf112 2.70 11.42 15.32; O114 3.02 13.37 15.45; C118 0.64 11.37 17.86; O119 1.55 11.20 16.82; H120 0.80 12.34 18.36; H121 0.75 10.58 18.61; H122 -0.38 11.35 17.48; O124 3.73 9.71 15.57", "the saddle": "O98 1.51 11.19 13.84; O105 4.81 11.57 14.18; Hf112 2.78 11.38 15.31; O114 2.90 13.36 15.37; C118 3.68 12.02 18.05; O119 4.33 11.60 17.11; H120 2.97 12.85 17.95; H121 3.84 11.59 19.06; H122 1.67 11.21 16.82; O124 3.50 9.51 15.48", "the path's end": "O98 1.48 11.20 13.84; O105 4.81 11.58 14.18; Hf112 2.76 11.39 15.30; O114 2.92 13.35 15.37; C118 4.11 11.41 18.26; O119 4.31 11.57 17.07; H120 3.10 11.24 18.64; H121 4.96 11.43 18.96; H122 1.66 11.15 16.79; O124 3.54 9.52 15.41"}, "notes_on_the_results": {"doubts": ["At the saddle none of the step's own bonds is clearly forming or breaking: each is either well beyond a bond's length or little changed by the unstable mode, in which H121 moves most. So it's either a very loose saddle or that of another motion on the way, such as a group's turning. Values that rest on it are this path's, and a better path may lie lower."]}, "run_times": ["search for the lowest product with the learned potential PET-MAD and D3(BJ), 2 runs (127 to 133 atoms): 714 to 799 s each on 16 vCPUs (AMD EPYC).", "first guesses at the step's saddles with the learned potential PET-MAD and D3(BJ), 2 runs (127 to 133 atoms): 317 to 398 s each on 16 vCPUs (Intel Xeon).", "relaxations with a learned potential, and not DFT, 2 runs (123 to 127 atoms): 13 to 53 s each on one shared H100.", "checks of the proposed structures with the learned potential PET-MAD and D3(BJ), 3 runs (127 to 133 atoms): 43 to 235 s each on 8 vCPUs (AMD EPYC).", "r²SCAN+rVV10 relaxation in our DFT code, with the learned potential PET-MAD choosing the steps, 12 runs (112 to 127 atoms): 32 to 334 s each on 16 vCPUs (AMD EPYC, AMD EPYC 9755, Intel Xeon).", "r²SCAN+rVV10 single point in our DFT code, with a search for lower electronic states, 15 runs (112 to 127 atoms): 43 to 232 s each on 16 vCPUs (AMD EPYC, AMD EPYC 9755, Intel Xeon).", "r²SCAN+rVV10 relaxation of a molecule in our DFT code, with the learned potential PET-MAD choosing the steps (21 atoms): 103 s on 16 vCPUs (AMD EPYC).", "r²SCAN+rVV10 single point of a molecule in our DFT code, with a search for lower electronic states (21 atoms): 54 s on 16 vCPUs (AMD EPYC).", "search for the step's paths with the learned potential PET-MAD and D3(BJ) (127 atoms): 2,673 s on 16 vCPUs (AMD EPYC).", "searches for saddles and their ends with a learned potential, and not DFT, 3 runs (127 atoms): 14 to 45 s each on one shared H100.", "turning groups about their bonds, with no energies: 2 s on 4 vCPUs (Intel Xeon).", "r²SCAN+rVV10 search for saddles and their ends in our DFT code, with the learned potential PET-MAD choosing the steps (127 atoms): 788 s on 16 vCPUs (AMD EPYC).", "r²SCAN+rVV10 relaxation of a molecule in our DFT code, with the learned potential PET-MAD choosing the steps (4 atoms): 27 s on 8 vCPUs (AMD EPYC 9755).", "r²SCAN+rVV10 single point of a molecule in our DFT code, with a search for lower electronic states (4 atoms): 41 s on 8 vCPUs (AMD EPYC 9755).", "rev-vdW-DF2 single point of a molecule in our DFT code, with a search for lower electronic states (4 atoms): 24 s on 8 vCPUs (AMD EPYC 9755).", "RPBE single point of a molecule in our DFT code, with a search for lower electronic states (4 atoms): 18 s on 8 vCPUs (AMD EPYC 9755).", "HSE06-D3(BJ) single point of a molecule in our DFT code, with a search for lower electronic states (4 atoms): 26 s on 8 vCPUs (AMD EPYC 9755).", "ωB97M-V single point of a molecule in our DFT code, with a search for lower electronic states (4 atoms): 94 s on 8 vCPUs (AMD EPYC 9755).", "rev-vdW-DF2 single point in our DFT code, with a search for lower electronic states (127 atoms): 81 s on 16 vCPUs (Intel Xeon).", "RPBE single point in our DFT code, with a search for lower electronic states (127 atoms): 50 s on 16 vCPUs (AMD EPYC).", "HSE06-D3(BJ) single point in our DFT code, with a search for lower electronic states (127 atoms): 12 s on one H200.", "ωB97M-V single point in our DFT code, with a search for lower electronic states (127 atoms): 28 s on one H200.", "rev-vdW-DF2 single points on 3 structures in our DFT code, with a search for lower electronic states (127 atoms): 278 s on 16 vCPUs (AMD EPYC 9755).", "RPBE single points on 3 structures in our DFT code, with a search for lower electronic states (127 atoms): 85 s on 16 vCPUs (AMD EPYC).", "HSE06-D3(BJ) single points on 3 structures in our DFT code, with a search for lower electronic states (127 atoms): 787 s on 16 vCPUs (AMD EPYC).", "a run of our DFT code that needed more memory (127 atoms): 4,112 s on 16 vCPUs (Intel Xeon).", "ωB97M-V single points on 3 structures in our DFT code, with a search for lower electronic states (127 atoms): 1,495 s on 32 vCPUs (Intel Xeon).", "r²SCAN+rVV10 force constants by finite differences in our DFT code, 4 runs (123 to 127 atoms): 311 to 1,180 s each on 16 vCPUs (AMD EPYC, AMD EPYC 9755, Intel Xeon).", "r²SCAN+rVV10 force constants by finite differences in our DFT code (4 atoms): 143 s on 8 vCPUs (AMD EPYC 9755)."]}